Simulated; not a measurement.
{"formula": "MgAl2Se4", "space_group": "I-42m", "property": "phonon spectrum", "method": {"name": "harmonic phonons by finite displacements in r²SCAN+rVV10", "program": "The DFT code for the forces and phonopy 4.13 for the interpolation, with our own scripts for the force constants and sums", "known_error": "In our tests of r²SCAN on insulators without moments, the highest optical frequency at Γ, without any longitudinal shift, was typically 1.3% from the measured one (91 crystals) and the entropy at 298 K 1.2% (62), with nine in ten within about 6 and 4%, but one soft polar mode was 30% too low."}, "notes": ["The force constants are from frozen waves at 4 distinct wavevectors, on a superlattice that is at least 10 Å across.", "The LO–TO splitting is from Born charges and ε∞ found by perturbation theory with r²SCAN.", "The optical frequencies at Γ are without the shift of the longitudinal modes.", "The sums over the modes are given whether or not the crystal survives to each temperature, and leave out anharmonicity and thermal expansion.", "An instability between the calculated wavevectors could be missed, as could a weak one to a uniform strain.", "The Debye temperature is that of a Debye spectrum with the same mean frequency, and can lie far from the usual one, which rests on the sound waves.", "The dispersion's lines are in the reciprocal axes of the conventional cell, and run from Γ up to the wave that doubles the primitive cell. A point with * is interpolated, which is least sure for the lowest branches, and can make a real mode imaginary. At ζ = 0 the longitudinal modes have their shift for that direction.", "Wavevectors q are in the reciprocal axes of the conventional cell.", "The remaining notes are on the crystal's structure and ground state.", "The gap in r²SCAN+rVV10 is typically 20 to 30% too narrow, by our tests."], "caution": "The crystal's structure or ground state is in some doubt; see the notes after the results.", "structure": {"cell": {"a": 5.442, "c": 11.75}, "sites": [["Mg", "2a", 0, 0, 0], ["Al", "4d", 0, 0.5, 0.25], ["Se", "8i", 0.231, 0.231, 0.3725]], "relaxed_in": "r²SCAN+rVV10", "starting_structure": "a calculated one from the Alexandria database"}, "values": {"has_imaginary_modes": false, "highest_frequency_cm-1": 439, "optical_frequencies_at_gamma_cm-1": [93, 93, 119, 123, 123, 129, 137, 199, 199, 288, 288, 288, 315, 315, 326, 356, 356, 420], "highest_longitudinal_frequency_at_gamma_cm-1": 439, "frequencies_at_zone_boundary_cm-1": {"q = (0, 0, 1)": [51, 51, 79, 86, 86, 106, 108, 109, 109, 168, 171, 205, 288, 288, 313, 313, 321, 325, 375, 375, 438], "q = (1/2, 1/2, 0)": [55, 60, 66, 66, 78, 88, 96, 117, 138, 181, 188, 200, 288, 293, 296, 317, 319, 365, 377, 378, 379], "q = (1/2, 0, 1/2)": [57, 68, 88, 92, 100, 110, 119, 125, 133, 151, 173, 186, 285, 291, 293, 326, 328, 356, 363, 375, 377]}, "dispersion_cm-1": {"(ζ, 0, 0)": {"ζ = 0": [0, 0, 0, 93, 94, 119, 123, 123, 129, 137, 199, 199, 288, 288, 290, 315, 326, 355, 356, 382, 420], "ζ = 1/4*": [36, 49, 61, 94, 105, 106, 115, 125, 130, 142, 191, 193, 285, 290, 291, 318, 327, 358, 358, 379, 401], "ζ = 1/2*": [60, 69, 80, 92, 102, 113, 122, 123, 130, 151, 175, 183, 285, 291, 293, 325, 330, 356, 367, 372, 375], "ζ = 3/4*": [56, 68, 81, 88, 98, 106, 106, 115, 126, 165, 168, 195, 290, 290, 297, 321, 325, 341, 367, 373, 413], "ζ = 1": [51, 51, 79, 86, 86, 106, 108, 109, 109, 168, 171, 205, 288, 288, 313, 313, 321, 325, 375, 375, 438]}, "(ζ, ζ, 0)": {"ζ = 0": [0, 0, 0, 93, 94, 119, 123, 123, 129, 137, 199, 199, 288, 288, 290, 315, 326, 355, 356, 382, 420], "ζ = 1/8*": [21, 30, 52, 93, 105, 106, 115, 126, 129, 141, 196, 196, 286, 289, 291, 316, 327, 355, 358, 380, 411], "ζ = 1/4*": [38, 60, 86, 87, 90, 103, 110, 117, 131, 153, 192, 193, 285, 291, 293, 317, 329, 356, 365, 374, 393], "ζ = 3/8*": [49, 71, 78, 79, 85, 87, 92, 115, 138, 170, 190, 198, 287, 293, 294, 317, 324, 368, 370, 374, 380], "ζ = 1/2": [55, 60, 66, 66, 78, 88, 96, 117, 138, 181, 188, 200, 288, 293, 296, 317, 319, 365, 377, 378, 379]}, "(0, 0, ζ)": {"ζ = 0": [0, 0, 0, 93, 93, 119, 123, 123, 133, 137, 199, 199, 288, 288, 315, 315, 321, 326, 356, 356, 439], "ζ = 1/4*": [18, 18, 27, 92, 92, 117, 121, 121, 126, 144, 196, 200, 288, 288, 315, 315, 321, 326, 359, 359, 439], "ζ = 1/2*": [34, 34, 52, 91, 91, 112, 115, 115, 118, 152, 190, 202, 288, 288, 314, 314, 321, 325, 366, 366, 438], "ζ = 3/4*": [46, 46, 71, 88, 88, 108, 111, 111, 111, 160, 180, 204, 288, 288, 313, 313, 321, 325, 372, 372, 438], "ζ = 1": [51, 51, 79, 86, 86, 106, 108, 109, 109, 168, 171, 205, 288, 288, 313, 313, 321, 325, 375, 375, 438]}}, "density_of_states": {"bin_width_cm-1": 25, "percent_of_modes": [0, 2, 8, 15, 12, 5, 4, 9, 0, 0, 0, 14, 6, 5, 13, 4, 1, 0]}, "mean_frequency_cm-1": 208, "mean_frequency_by_element_cm-1": {"Mg": 256, "Al": 310, "Se": 145}, "debye_temperature_of_the_mean_frequency_K": 399, "widest_gap_cm-1": 79, "branch_groups": [{"branches": 12, "range_cm-1": [0, 205], "kinetic_energy_percent": {"Se": 86}}, {"branches": 9, "range_cm-1": [284, 439], "kinetic_energy_percent": {"Al": 55, "Mg": 26, "Se": 19}}], "zero_point_energy_meV_per_atom": 38.7, "vibrational_free_energy_meV_per_atom": {"50 K": 38, "100 K": 34, "200 K": 17, "298 K": -10, "600 K": -136, "1000 K": -360}, "vibrational_entropy_J_per_K_mol_atoms": {"50 K": 3.7, "100 K": 10.6, "200 K": 22.4, "298 K": 31.0, "600 K": 47.4, "1000 K": 60.0}, "isochoric_heat_capacity_J_per_K_mol_atoms": {"50 K": 6.8, "100 K": 13.4, "200 K": 20.1, "298 K": 22.5, "600 K": 24.3, "1000 K": 24.7}, "isochoric_specific_heat_at_298_K_J_per_g_K": 0.399, "mean_on_site_force_constant_N_per_m": {"Mg": 104, "Al": 169, "Se": 132}, "rms_displacement_along_one_axis_at_298_K_Å": {"Mg": 0.117, "Al": 0.103, "Se": 0.104}, "rms_displacement_along_one_axis_at_0_K_Å": {"Mg": 0.06, "Al": 0.053, "Se": 0.045}, "rms_displacement_by_axis_at_298_K_Å": {"Mg": {"c": 0.108, "perpendicular to c": 0.121}, "Al": {"c": 0.109, "perpendicular to c": 0.1}, "Se": {"c": 0.106, "perpendicular to c": 0.104}}}, "ground_state": {"method": "r²SCAN+rVV10", "program": "dft", "energy_above_hull_meV_per_atom": 18, "magnetic_order": "none"}, "notes_on_the_results": {"notes": ["The zone's boundary is listed only where a wave doubles the cell. The softest mode there has 80% of its kinetic energy on Se and 15% on Al, and moves the atoms mostly perpendicular to c.", "The remaining notes are on the crystal's structure and ground state.", "The crystal lies 18 meV per atom above another structure of this formula, one built by analogy with a form of ZnAl₂Se₄, in space group I-4."]}, "run_times": {"this_property": ["r²SCAN+rVV10 single point, 9 runs (7 atoms, 128 k-points): 8 to 14 s each on 4 vCPUs (AMD EPYC), summing to 1.8 min.", "r²SCAN+rVV10 single point, 21 runs (14 atoms, 64 k-points): 7 to 21 s each on 16 vCPUs, summing to 4.7 min.", "r²SCAN DFPT permittivity and Born charges with their ground state (7 atoms, 75 k-points, further k-points of its own for the field's response): 17 s on 4 vCPUs (AMD EPYC).", "phonopy, phonon spectrum and thermal properties from given force constants (7 atoms): 2 s on 4 vCPUs (AMD EPYC).", "phonopy, phonon density of states from given force constants (7 atoms): 2 s on 4 vCPUs (AMD EPYC).", "phonopy, phonon dispersion from given force constants (7 atoms): 2 s on 4 vCPUs (AMD EPYC).", "Together these used 84 vCPU-minutes."]}}